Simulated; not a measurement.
{"material": "amorphous Ta₉₄Hf₆ oxide", "family": "amorphous high-κ oxides", "design": {"base": "Ta", "second": "Hf", "second_percent": 6, "third": null, "third_percent": 0, "fourth": null, "fourth_percent": 0, "nitrogen": 0}, "nominal_atomic_percent": {"Hf": 1.73, "O": 71.18, "Ta": 27.09}, "method": "One cell of this glass, which learned potentials quenched from the melt and DFT then relaxed. One cell's values scatter about the glass's. Springs kept the hot anions from pairing. So fast a quench leaves more disorder than a real glass has, and the composition may really crystallise or unmix. VASP then calculated the cells in r²SCAN+rVV10 at one k-point, without spin. A learned potential proposes how the ions follow a strain or a field, and directions in which it slides are pinned. That can leave one cell's modulus a fifth too high. The moduli are Voigt's averages, an upper bound. Neighbours are counted within 1.32 times the cation's usual distance to its three nearest anions, and their means are over the cations. The mean bond length averages each kind of bond's median. The formation energy is from the elements' crystals and molecules, with no correction. The electrons' responses are plain r²SCAN's. The spectrum is of independent electrons on a finer mesh, with the empty bands raised by HSE06's shift. Tauc's line is fitted where α is 30,000 to 200,000 per cm, and no gap is given where it ends well below the cells' lowest transitions. The index is at 633 nm, from ε∞ in a finite field, with that spectrum's dispersion.", "check_against_measurements": {"summary": "Against measurements on dense films and bulk glasses of oxides and oxynitrides, this method's mean error, and its root-mean-square error in a change, were: density 1% low and 5% (45 cases); Young's modulus 18% low and 21% (29 cases); index 1% high and 3% (34 cases); dielectric constant κ 3% low and 37% (76 cases); Tauc gap 13% low and 23% (31 cases, and 1 with no value). Over amorphous materials of all sorts, they were 1% high and 2% for 50 bond lengths, and 1% high and 13% for 53 coordination numbers. No formation energy or thermal conductivity was compared.", "properties": {"density": {"bar": "met", "least_change_taken_as_resolved": "12%"}, "Young's modulus": {"bar": "missed, with an error in a change of 21% (23% among films), against a bar of 11% and 64% for predicting no change", "least_change_taken_as_resolved": "26%"}, "refractive index": {"bar": "missed, with an error in a change of 4.1% among films, against a bar of 3.5% and 19% for predicting no change", "least_change_taken_as_resolved": "7%"}, "dielectric constant κ": {"bar": "missed, with an error in a change of 37% (45% among films), against a bar of 15% and 90% for predicting no change", "least_change_taken_as_resolved": "57%"}, "Tauc gap": {"bar": "missed, with an error in a change of 23%, against a bar of 9% and 39% for predicting no change", "least_change_taken_as_resolved": "26%"}, "mean bond length": {"bar": "missed, with an error in a change of 2.7% among films, against a bar of 2% and 22% for predicting no change", "least_change_taken_as_resolved": "4%"}, "mean coordination number": {"bar": "missed, with an error in a change of 13% (15% among films), against a bar of 10% and 69% for predicting no change", "least_change_taken_as_resolved": "17%"}}}, "atoms_in_the_cell": {"Hf": 2, "O": 69, "Ta": 26}, "density_g_per_cm3": 7.448, "youngs_modulus_gpa": 82.106, "mean_coordination": 5.714, "mean_bond_length_angstrom": 1.97, "formation_energy_ev_per_atom": -3.059, "bulk_modulus_gpa": 71.261, "shear_modulus_gpa": 31.387, "failures": [], "structure_from_the_learned_potential": {"cubic_cell_side_angstrom": 11.149, "positions_angstrom": {"Hf": [[0.364, 2.419, 7.806], [5.23, 2.381, 3.168]], "O": [[4.801, 8.487, 0.252], [2.578, 0.676, 2.478], [4.616, 2.98, 6.743], [0.227, 9.163, 6.86], [0.23, 4.456, 1.023], [11.126, 0.775, 6.837], [0.263, 4.24, 6.909], [5.59, 4.035, 1.572], [5.358, 6.103, 4.684], [6.711, 9.672, 4.671], [6.797, 4.291, 10.19], [4.16, 4.114, 3.624], [10.476, 6.462, 7.114], [4.032, 9.5, 5.333], [6.204, 3.445, 4.754], [2.924, 6.707, 0.044], [6.287, 2.064, 8.49], [8.464, 7.546, 0.362], [9.734, 3.743, 3.213], [7.365, 3.757, 7.174], [8.558, 2.235, 5.412], [7.3, 2.534, 2.629], [10.475, 8.723, 4.197], [8.1, 8.102, 2.979], [9.48, 2.955, 7.77], [0.358, 5.588, 4.537], [11.128, 6.793, 9.989], [4.332, 3.51, 9.231], [1.121, 8.258, 0.732], [7.381, 5.349, 3.213], [6.469, 7.397, 9.42], [4.041, 6.883, 2.419], [2.77, 10.068, 0.439], [2.78, 2.648, 0.576], [1.445, 0.775, 10.897], [5.349, 5.457, 7.3], [8.498, 0.521, 8.518], [11.124, 2.048, 1.474], [1.53, 10.826, 4.56], [0.243, 10.575, 1.911], [8.178, 5.879, 8.195], [4.397, 0.157, 7.297], [7.193, 9.932, 10.786], [6.378, 6.669, 1.362], [8.549, 4.69, 0.979], [1.655, 7.014, 7.89], [9.173, 8.502, 8.533], [1.555, 4.52, 10.209], [8.026, 7.542, 5.996], [7.887, 1.787, 0.015], [10.452, 0.727, 4.149], [1.436, 6.108, 2.264], [1.234, 2.95, 3.545], [10.209, 6.53, 2.587], [9.11, 10.263, 5.697], [6.358, 9.094, 7.384], [4.271, 9.588, 2.453], [2.284, 2.014, 8.071], [8.855, 4.94, 5.384], [1.587, 7.474, 5.25], [5.022, 1.312, 1.457], [2.836, 4.99, 6.016], [6.729, 0.658, 6.249], [11.013, 2.415, 9.701], [4.601, 0.741, 4.223], [9.989, 10.751, 10.875], [2.072, 8.694, 3.03], [4.177, 0.826, 9.968], [0.631, 9.412, 9.481]], "Ta": [[11.008, 10.544, 5.609], [7.232, 3.486, 0.723], [8.088, 3.54, 4.178], [5.569, 10.274, 6.164], [5.328, 5.649, 2.841], [4.672, 4.581, 5.692], [0.952, 2.846, 11.146], [0.637, 1.0, 2.922], [8.366, 0.171, 10.34], [0.769, 10.126, 0.125], [7.799, 1.83, 7.21], [3.444, 0.858, 0.553], [8.45, 6.517, 1.949], [7.663, 7.708, 7.9], [8.362, 8.828, 4.695], [0.685, 7.5, 3.584], [5.933, 4.085, 8.529], [6.58, 8.075, 11.124], [0.035, 7.994, 8.415], [9.337, 4.802, 7.117], [0.3, 4.434, 3.004], [1.18, 6.058, 0.111], [3.377, 10.433, 3.806], [1.262, 5.961, 6.385], [4.095, 1.741, 8.277], [3.155, 8.248, 1.302]]}}, "structure_relaxed_by_dft": {"cubic_cell_side_angstrom": 11.119, "positions_angstrom": {"Hf": [[0.345, 2.42, 7.813], [5.231, 2.344, 3.197]], "O": [[4.788, 8.456, 0.233], [2.611, 0.684, 2.495], [4.578, 2.984, 6.723], [0.204, 9.141, 6.852], [0.262, 4.447, 1.026], [11.089, 0.789, 6.817], [0.242, 4.233, 6.899], [5.564, 3.983, 1.603], [5.371, 6.084, 4.657], [6.674, 9.668, 4.588], [6.765, 4.289, 10.207], [4.137, 4.081, 3.644], [10.425, 6.462, 7.084], [3.993, 9.433, 5.314], [6.201, 3.43, 4.747], [2.909, 6.686, 0.022], [6.257, 2.084, 8.463], [8.452, 7.491, 0.296], [9.74, 3.735, 3.214], [7.349, 3.762, 7.15], [8.584, 2.253, 5.417], [7.297, 2.494, 2.639], [10.434, 8.717, 4.172], [8.078, 8.05, 2.934], [9.443, 2.952, 7.802], [0.335, 5.577, 4.51], [11.052, 6.775, 9.973], [4.32, 3.533, 9.214], [1.097, 8.214, 0.776], [7.373, 5.301, 3.167], [6.409, 7.39, 9.357], [4.044, 6.849, 2.392], [2.762, 10.025, 0.44], [2.823, 2.647, 0.574], [1.471, 0.778, 10.89], [5.338, 5.472, 7.272], [8.467, 0.495, 8.479], [0.028, 2.082, 1.514], [1.508, 10.808, 4.547], [0.26, 10.555, 1.93], [8.119, 5.885, 8.158], [4.369, 0.199, 7.245], [7.174, 9.898, 10.758], [6.376, 6.63, 1.337], [8.575, 4.64, 0.961], [1.628, 7.008, 7.882], [9.114, 8.486, 8.488], [1.53, 4.507, 10.156], [7.97, 7.516, 5.931], [7.867, 1.777, 0.011], [10.383, 0.71, 4.129], [1.477, 6.077, 2.279], [1.263, 2.907, 3.642], [10.215, 6.528, 2.52], [9.05, 10.227, 5.715], [6.325, 9.134, 7.306], [4.293, 9.556, 2.43], [2.257, 2.02, 8.142], [8.823, 4.956, 5.355], [1.548, 7.473, 5.229], [5.049, 1.286, 1.482], [2.819, 5.015, 5.995], [6.716, 0.7, 6.19], [10.957, 2.362, 9.714], [4.634, 0.671, 4.271], [9.982, 10.722, 10.865], [2.103, 8.69, 3.032], [4.204, 0.812, 9.953], [0.629, 9.374, 9.477]], "Ta": [[10.944, 10.515, 5.599], [7.224, 3.446, 0.745], [8.085, 3.537, 4.167], [5.521, 10.311, 6.07], [5.336, 5.61, 2.827], [4.645, 4.576, 5.676], [0.984, 2.838, 11.107], [0.656, 1.005, 2.963], [8.356, 0.161, 10.307], [0.769, 10.103, 0.143], [7.784, 1.829, 7.198], [3.465, 0.846, 0.569], [8.448, 6.478, 1.888], [7.589, 7.714, 7.83], [8.319, 8.816, 4.646], [0.674, 7.481, 3.548], [5.928, 4.116, 8.524], [6.564, 8.052, 11.066], [11.113, 7.98, 8.399], [9.287, 4.79, 7.1], [0.351, 4.383, 3.005], [1.154, 6.055, 0.118], [3.347, 10.359, 3.784], [1.229, 5.962, 6.373], [4.087, 1.754, 8.28], [3.162, 8.208, 1.295]]}}, "run_times": ["melt and quench on the learned potential PET-MAD-S 1.6 (with VASP's single points, to correct its pressure), 6 runs (97 to 101 atoms): 2,884 to 8,053 s each on 4 vCPUs (AMD EPYC, Intel Xeon).", "r²SCAN+rVV10 relaxation in VASP, 6 runs (97 to 101 atoms): 621 to 2,046 s each on 16 vCPUs (AMD EPYC, Intel Xeon).", "r²SCAN response to a field in VASP, 4 runs (97 to 101 atoms): 1,898 to 3,683 s each on 16 vCPUs (AMD EPYC).", "r²SCAN+rVV10 force constants in VASP, 4 runs (97 to 101 atoms): 384 to 795 s each on 16 vCPUs (AMD EPYC).", "r²SCAN+rVV10 elastic constants in VASP, with no result: 801 s on 16 vCPUs (Intel Xeon).", "HSE06 levels in VASP, 4 runs (97 to 101 atoms): 240 to 319 s each on 16 vCPUs (AMD EPYC, Intel Xeon).", "r²SCAN optical spectrum in VASP, 4 runs (97 to 101 atoms): 452 to 1,069 s each on 16 vCPUs (AMD EPYC, Intel Xeon).", "r²SCAN+rVV10 elastic constants in VASP, 5 runs (97 to 101 atoms): 909 to 1,598 s each on 16 vCPUs (AMD EPYC)."]}